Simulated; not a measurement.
{"formula": "Hf4Ru5Al", "space_group": "P4/mmm", "property": "Bader charges", "method": {"name": "r²SCAN, with Bader's analysis of the density", "program": "our DFT code", "known_error": "In our tests on over 100 crystals, our DFT code's and VASP's mean charges of an element differed by 0.01 e in the median, and by about 0.3 e at most, in perchlorates, where our DFT code's match a calculation with all the electrons."}, "notes": ["Sites are numbered by element in the order of the structure's list, and are given only where an element's atoms differ by 0.05 e or more.", "A Bader charge is not an oxidation state: in a salt it's usually smaller, and in an alloy it also counts how the atoms share the space.", "Our own script averages the atoms' charges, and gives any maximum of the density on a bond between two like atoms of a non-metal or metalloid to those atoms.", "Electrons between the atoms, as in an electride, count as an atom's unless the density has a maximum there.", "The values leave out spin–orbit coupling."], "values": {"mean_charges_e": {"Hf": 1.58, "Ru": -1.61, "Al": 1.69}, "charges_of_unlike_sites_e": {"Ru1": -1.55, "Ru2": -1.55, "Ru3": -1.7}, "mean_basin_volumes_Å3": {"Hf": 12.6, "Ru": 20.9, "Al": 7.0}}, "structure": {"cell": {"a": 3.201, "c": 15.795}, "sites": [["Hf", "2g", 0, 0, 0.1036], ["Hf", "2g", 0, 0, 0.3106], ["Ru", "1c", 0.5, 0.5, 0], ["Ru", "2h", 0.5, 0.5, 0.2039], ["Ru", "2h", 0.5, 0.5, 0.4083], ["Al", "1b", 0, 0, 0.5]], "relaxed_in": "r²SCAN", "starting_structure": "a calculated one from the Open Quantum Materials Database"}, "ground_state": {"method": "r²SCAN", "program": "our DFT code", "energy_above_hull_meV_per_atom": 10, "magnetic_order": "none"}, "run_times": {"this_property": ["Our DFT code, r²SCAN single point with Bader charges (10 atoms, 512 k-points): 36 s on 4 vCPUs (AMD EPYC)."]}}